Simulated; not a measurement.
{"formula": "CsRbGd2Te4", "space_group": "P-6m2", "property": "orbital make-up of the electronic states", "method": {"name": "r²SCAN+rVV10, with Löwdin's projections of the states", "program": "our DFT code", "known_error": "In our tests on 61 crystals, our DFT code and VASP agreed within 0.05 eV on a centre and 1 point on a share nine times in ten, but another choice of orbitals often changes a share by 10 to 60% of itself, and typically moves a centre by 0.1 eV, or by 0.3 for an early metal's d and 0.7 for a metal's p."}, "notes": ["Our DFT code projects the states on free atoms' orbitals, made orthogonal by Löwdin's method, and our own script averages over energy, so counts and shares are approximate.", "A shell's centre is the mean energy of the middle 80% of its filled states, over all its element's atoms, and its marks are the means around their 10% and 90% points. Its count includes its share of the bonds, so a formally empty shell has one too.", "r²SCAN puts Gd's filled 4f states about 3 eV too high, and its empty ones too low.", "Energies are from the valence-band top, and states are counted down to −12 eV, or −17 for Cs 5p, Rb 4p, Gd 5d, Te 5s and Te 5p. A shell may have gaps between its marks, so its centre is a mean and needn't be a level. Weight in a distant band can pull a mark far out, and the centre too.", "The shares of the highest filled and the lowest empty state are means over any states that are degenerate with them. Those within 0.3 eV can differ, since a flatter band nearby can outweigh that state.", "The rest of the states lies in shells that aren't named, such as most elements' outer s, or in no orbital, as between the atoms. Most metals' empty p shells aren't projected on, so their neighbours' counts and shares take in part of that weight.", "The empty d shell of Cs isn't projected on, so the other atoms' shares take in part of that weight.", "The d shell of Gd is wide enough to take in part of the neighbours' states, so its weight in the filled states can be too high.", "These states are calculated without spin–orbit coupling, which would split Cs 5p, Gd 4f, Rb 4p and Te 5p.", "The remaining notes are on the crystal's structure and ground state.", "The gap in r²SCAN+rVV10 is typically 20 to 30% too narrow, by our tests.", "With spin–orbit coupling a gap in r²SCAN+rVV10 is usually too narrow, so it needn't be nearer the real one than the gap without.", "r²SCAN+rVV10 can choose the wrong magnetic order, or give one to a crystal that really has none."], "values": {"filled_shells": {"Cs 5p": {"electrons_per_atom": 6.0, "centre_eV": -8.6, "lower_mark_eV": -9.1, "upper_mark_eV": -8.4}, "Rb 4p": {"electrons_per_atom": 6.0, "centre_eV": -11.08, "lower_mark_eV": -11.3, "upper_mark_eV": -10.6}, "Gd 5d": {"electrons_per_atom": 1.8, "centre_eV": null, "lower_mark_eV": null, "upper_mark_eV": -1.0}, "Gd 4f": {"electrons_per_atom": 7.1, "centre_eV": -5.02, "lower_mark_eV": -5.0, "upper_mark_eV": -5.0}, "Te 5s": {"electrons_per_atom": 1.7, "centre_eV": -9.98, "lower_mark_eV": -10.5, "upper_mark_eV": -9.3}, "Te 5p": {"electrons_per_atom": 4.8, "centre_eV": -1.5, "lower_mark_eV": -2.6, "upper_mark_eV": -0.6}}, "shares_within_0.3_eV_of_the_valence_band_top_percent": {"Te 5p": 90, "Gd 4f": 4, "Gd 5d": 3, "the rest": 2}, "shares_within_0.3_eV_of_the_conduction_band_bottom_percent": {"Gd 5d": 49, "Gd 4f": 34, "Te 5p": 4, "the rest": 13}, "shares_of_the_highest_filled_state_percent": {"Te 5p": 94, "Gd 4f": 5, "the rest": 1}, "shares_of_the_lowest_empty_state_percent": {"Gd 5d": 75, "Te 5p": 5, "the rest": 20}}, "structure": {"cell": {"a": 4.526, "c": 17.317}, "sites": [["Cs", "1a", 0, 0, 0], ["Rb", "1d", "1/3", "2/3", 0.5], ["Gd", "2i", "2/3", "1/3", 0.256], ["Te", "2g", 0, 0, 0.355], ["Te", "2h", "1/3", "2/3", 0.157]], "relaxed_in": "r²SCAN+rVV10", "starting_structure": "a calculated one from the Open Quantum Materials Database"}, "ground_state": {"method": "r²SCAN+rVV10", "program": "our DFT code", "energy_above_hull_meV_per_atom": 1, "magnetic_order": "antiferromagnetic"}, "notes_on_the_results": {"notes": ["Part of Gd 5d lies far down, among the s bands, which pull its lower mark down to −8.8 eV, and can pull its centre too, which comes out at −2.29 eV, so neither is given as a value.", "The highest energy at which Cs 5p holds most of the states is −8.30 eV, and the next band begins 3.25 eV above that. The highest energy at which Rb 4p holds most of the states is −10.95 eV, and the next band begins 0.20 eV above that."]}, "run_times": {"this_property": ["Our DFT code, r²SCAN+rVV10 single point with density of states (16 atoms, 72 k-points, 336-point k-mesh for the density of states, spin-polarised): 4.2 min on 16 vCPUs (Intel Xeon)."]}}